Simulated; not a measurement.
{"formula": "RbScCr2O8", "space_group": "C2/m", "property": "large polarons", "method": {"name": "r²SCAN, by Fröhlich's model and Feynman's solution of it, from the band masses, the Born charges and the vibrations at Γ", "program": "dft", "known_error": "In our tests on six simple semiconductors and halides, the electrons' coupling lay within 20% of the value that follows from measurements in five (listed by Devreese, arXiv:cond-mat/0004497) and was half of it in CuCl (whose measured phonon we took from memory), and holes, edges of d or f bands and compounds of Pb, Bi or Po weren't tested."}, "notes": ["Masses are in electron masses, at the polar phonons' energy from each band edge, and α is the Fröhlich coupling. The model leaves out short-range forces, which can trap a carrier whatever its α.", "Here k is in the reciprocal vectors of the cell that is given.", "The remaining notes are on the crystal's structure and ground state.", "In a chromate or an alkali metal's vanadate, the gap in r²SCAN can be too wide, as four were by 15 to 23% in our tests."], "structure": {"cell": {"a": 9.052, "b": 5.607, "c": 8.099, "beta": 94.37}, "sites": [["Rb", "2a", 0, 0, 0], ["Sc", "2c", 0, 0, 0.5], ["Cr", "4i", 0.3697, 0, 0.7087], ["O", "4i", 0.225, 0, 0.5742], ["O", "4i", 0.3201, 0, 0.8938], ["O", "8j", 0.0299, 0.2576, 0.3187]], "relaxed_in": "r²SCAN", "starting_structure": "a calculated one from the Materials Cloud three-dimensional crystals database, as copied in the data set Massive Atomic Diversity"}, "values": {"electron_frohlich_coupling": 4.66, "electron_polaron_binding_meV": 249, "electron_polaron_mass_m_e": 6.5, "hole_frohlich_coupling": 7.34, "hole_polaron_binding_meV": null, "hole_polaron_mass_m_e": null, "mean_longitudinal_polar_phonon_meV": 51}, "ground_state": {"method": "r²SCAN", "program": "dft", "energy_above_hull_meV_per_atom": 0, "magnetic_order": "none"}, "notes_on_the_results": {"notes": ["ε∞ is 3.20 and ε₀ is 8.87, and 1/ε∞ − 1/ε₀, as a mean over directions, is 0.198. The longitudinal polar modes that screen most lie between 12 and 127 meV. One mean stands for them only roughly.", "Electrons, at Γ: the conductivity mass is 1.7, and α uses ⟨√m⟩² = 1.7. Summed over the polar modes, α is 4.66, and with a mean phonon of 50 meV the length √(ħ/2mω) is 6.7 Å. The polaron is bound by 249 meV, and its mass is 6.5. With the band's anisotropy, the coupling adds to the polaron's mass, to first order, as α = 5.29 would in a round band. By direction and band, the masses run from about 0.95 to 5.9 or more, so one mass stands for them only roughly. The band is no ellipsoid, and by a rough estimate its warping could change the polaron's mass by a tenth to a fifth. Another valley at the zone-boundary point k = (0.5, 0.5, 0), 0.15 eV further from the gap, is left out.", "Holes, at the zone-boundary point k = (0, 0, 0.5): the conductivity mass is 3.6, and α uses ⟨√m⟩² = 4.3. Summed over the polar modes, α is 7.34, and with a mean phonon of 50 meV the length √(ħ/2mω) is 4.2 Å. The polaron is bound by 432 meV, and its mass is 120. With the band's anisotropy, the coupling adds to the polaron's mass, to first order, as α = 9.72 would in a round band. By direction and band, the masses run from about 1.5 to 16 or more, so one mass stands for them only roughly. The polaron's binding and mass count as no value, since so strongly coupled a carrier may well trap itself and hop, which a large polaron's model doesn't describe. Many carriers would lie further from the edge than the band was followed, so the conductivity mass and the polaron's mass are rough. At Γ the valence bands are within 0.04 eV of this edge, which a parabola with that conductivity mass wouldn't be, so the holes' values are rough.", "Each band within 0.12 eV of an edge is calculated out to 0.4 Å⁻¹ from it, and interpolated smoothly between the calculated directions. The conductivity mass is from the carriers' mean squared speed in those bands, by Boltzmann's weights. Their kT is set to two fifths of the phonons' energy, so that a parabolic band's current would be carried at that energy.", "For the coupling and the range of masses, a band is taken as a parabola in each direction, which understates α and the polaron's mass where it flattens further out. Where it doesn't reach the phonons' energy, the parabola is fitted where it comes nearest to that, and is rough. In the coupling, a split-off band counts by its Boltzmann factor at 300 K, or is left out if it's over 0.04 eV away and flat in some direction. A polaron's mass is the conductivity mass times the factor that Feynman's whole solution gives for the ellipsoid that best fits its band."]}, "run_times": {"this_property": ["r²SCAN DFPT Γ-point phonons, permittivity and Born charges with their ground state (12 atoms, 75 k-points, further k-points of its own for the field's response): 30 s on 16 vCPUs (AMD EPYC).", "r²SCAN single point with band energies, 2 runs (12 atoms, 48 k-points, bands at 105 k-points): 9 s each on 16 vCPUs (AMD EPYC).", "r²SCAN single point with band energies, 3 runs (12 atoms, 48 k-points, bands at 8 k-points): 4 to 7 s each on 4 vCPUs (AMD EPYC), summing to 16 s.", "Together these used 14 vCPU-minutes."]}}